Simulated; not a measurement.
{"formula": "Sr2HoOsO6", "space_group": "C2/m", "property": "refractive index and optical absorption", "method": {"name": "r²SCAN by independent particles, moved to HSE06's gap, without excitons, local fields, phonons or spin–orbit coupling", "program": "our DFT code", "known_error": "We have no test on magnets or with 4f electrons held in the core, and in our tests on 54 other crystals with direct gaps over 1.2 eV, it missed the refractive index measured below the gap by 3% on average."}, "notes": ["Spin–orbit coupling, which is left out, may change the gap and this spectrum.", "Spin–orbit coupling, which is left out, may lower the onsets.", "The onsets share the error of HSE06's gap. In our one test on a magnet of a 4d or 5d metal HSE06's gap was about 2 eV wider than the measured one, and in 44 magnetic insulators of 3d metals it missed by 0.7 eV on average.", "The remaining notes are on the crystal's structure and ground state.", "Ho is calculated as trivalent, with its 4f electrons held in the core, so their moment and levels are left out. Its PAW file is pslibrary's, regenerated with an added f projector that was set by agreement with VASP.", "The ground state's values with spin–orbit coupling are our DFT code's without it, plus the changes that VASP finds in r²SCAN, since our DFT code can't add it with our PAW files that hold 4f electrons in the core.", "The magnetic orders were compared without spin–orbit coupling, which is strong on Os, and can change which is lowest.", "r²SCAN can choose the wrong magnetic order, or give one to a crystal that really has none."], "caution": "The crystal's structure or ground state is in some doubt; see the notes after the results.", "structure": {"cell": {"a": 9.961, "b": 5.771, "c": 5.832, "beta": 125.1}, "sites": [["Sr", "4i", 0.2474, 0, 0.738], ["Ho", "2a", 0, 0, 0], ["Os", "2d", 0, 0.5, 0.5], ["O", "4i", 0.2659, 0, 0.1892], ["O", "8j", 0.0421, 0.2622, 0.3085]], "relaxed_in": "r²SCAN", "starting_structure": "a calculated one from the Open Quantum Materials Database"}, "values": {"refractive_index_at_long_wavelengths": 2.15, "electronic_permittivity": 4.61, "refractive_index_at_589_nm": 2.27, "refractive_index_at_589_nm_by_polarisation": {"at 19° from a": 2.24, "at 46° from c": 2.25, "at 37° from b": 2.33}, "birefringence_at_long_wavelengths": 0.049, "birefringence_at_589_nm": 0.093, "abbe_number": null, "onset_of_direct_absorption_at_1_per_μm_eV": 2.84, "onset_above_band_gap_eV": 0.7, "onset_of_direct_absorption_at_10_per_μm_eV": 3.0, "direct_absorption_at_589_nm_per_μm": 0, "efficiency_of_an_ideal_solar_cell_0.5_μm_thick_by_direct_absorption_percent": 5.8}, "ground_state": {"method": "r²SCAN", "program": "our DFT code", "energy_above_hull_meV_per_atom": 0, "magnetic_order_without_4f_moments": "antiferromagnetic"}, "notes_on_the_results": {"notes": ["Every transition is moved up by 1.21 eV, which makes the least direct gap 2.38 eV, as in HSE06. The band gap in HSE06 is 2.13 eV, and without phonons nothing is absorbed between the two.", "The transition across r²SCAN's least direct gap is weak: its Kane energy 2|p|²/m is 0.01 eV, as a mean over polarisations. The first transition at that point whose mean Kane energy is 1 eV or more lies 1.86 eV higher.", "Direct absorption that is under 1 per μm, but can still matter in a thick piece, begins at the least direct gap of 2.38 eV.", "Some polarisation reaches 1 per μm at 2.73 eV, and at 2.91 eV all of them do, a spread of 0.18 eV. The first polarisation lies at 11° from b and the last at 33° from c, 68° apart.", "Up to 9 eV, the mean ε₂, smoothed by 0.1 eV, has peaks of 5.7 at 3.1 eV and 5.7 at 5.3 eV.", "The mean index rises by 0.1648 from 656 to 486 nm, for an Abbe number of 7.7, which doesn't count, since the crystal absorbs at or near those wavelengths.", "Sunlight (AM1.5G) offers 11.8 mA/cm² above the band gap of 2.13 eV, of which a film 500 nm thick on a mirror, with no reflection at its front, absorbs 3.5 by direct transitions. With only the radiative loss of a perfect absorber with that gap, a film's efficiency would be 5.8%. That is as uncertain as the absorption near the edge.", "The shift exceeds the gap that it corrects, so the strength of the absorption near the edge is uncertain. Where that absorption is strong, the index is uncertain too, even at long wavelengths. In a magnet one shift for all transitions is crude, and those within an ion's own shell, which colour many such crystals, are missing. Its magnetic order, with its orbitals, has less symmetry than the given structure, and so adds to any difference between polarisations. Domains, or warmth, would average that part out. If p, d or f levels of Os form a band edge, spin–orbit coupling mixes them, which can brighten a weak or forbidden transition, though not one that parity forbids, and can shrink the spread between polarisations. The 4f electrons of Ho are held in the core, so every transition from or to them is missing, and the real crystal can absorb light below these onsets.", "The remaining notes are on the crystal's structure and ground state.", "Without a U, the gap in r²SCAN of a compound with moments on an open d shell can be several times too narrow."]}, "run_times": {"this_property": ["Our DFT code, HSE06 single point with band energies (20 atoms, 24 k-points, bands at 4 k-points, spin-polarised): 5.4 min on 16 vCPUs (Intel Xeon).", "Our DFT code, r²SCAN single point with independent-particle optics (20 atoms, 150 k-points, 75-point k-mesh for the optics, 183 bands, k·p interpolation between the k-points, spin-polarised): 40 s on 16 vCPUs (AMD EPYC).", "Our DFT code, r²SCAN single point with independent-particle optics (20 atoms, 150 k-points, 1 k-point for the optics, 66 empty bands, spin-polarised): 97 s on 16 vCPUs (Intel Xeon).", "Together these used 2.0 vCPU-hours."]}}